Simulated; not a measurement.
{"formula": "CuAuS", "space_group": "Cmcm", "property": "Bader charges", "method": {"name": "r²SCAN, with Bader's analysis of the density", "program": "our DFT code", "known_error": "In our tests on over 100 crystals, our DFT code's and VASP's mean charges of an element differed by 0.01 e in the median, and by about 0.3 e at most, in perchlorates, where our DFT code's match a calculation with all the electrons."}, "notes": ["A Bader charge is not an oxidation state: in a salt it's usually smaller, and in an alloy it also counts how the atoms share the space.", "Our own script averages the atoms' charges, and gives any maximum of the density on a bond between two like atoms of a non-metal or metalloid to those atoms.", "The values leave out spin–orbit coupling.", "The remaining notes are on the crystal's structure and ground state.", "r²SCAN puts Cu's and Ag's filled d levels too high, so such a compound's gap is typically 0.6 to 1.1 eV too narrow, and can close."], "values": {"mean_charges_e": {"Cu": 0.49, "Au": 0.05, "S": -0.54}, "mean_basin_volumes_Å3": {"Cu": 14.8, "Au": 26.2, "S": 20.7}}, "structure": {"cell": {"a": 4.121, "b": 8.576, "c": 6.991}, "sites": [["Cu", "4c", 0, 0.2377, 0.25], ["Au", "4a", 0, 0, 0], ["S", "4c", 0, 0.8218, 0.25]], "relaxed_in": "r²SCAN", "starting_structure": "a calculated one from the Alexandria database"}, "ground_state": {"method": "r²SCAN", "program": "our DFT code", "energy_above_hull_meV_per_atom": 40, "magnetic_order": "none"}, "run_times": {"this_property": ["Our DFT code, r²SCAN single point with Bader charges (6 atoms, 400 k-points): 14 s on 4 vCPUs (AMD EPYC)."]}}